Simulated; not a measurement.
{"material": "amorphous SiO₂/largely crystalline HfO₂ with an oxide layer of 50% Po and 50% Y, at 3.6×10¹⁴ cations/cm²", "family": "thinner and thicker dipole layers between amorphous silica and largely crystalline hafnia", "design": {"dopant": "Y", "codopant": "Po", "share": 50, "cations": 4}, "added_cations_1e14_per_cm2": {"Po": 1.81, "Y": 1.81}, "method": "Learned potentials made this structure. NEP89 quenched the two films, and PET-MAD relaxed them, and then, with every mass set to 25 u, melted the middle of the stack at 5000 K, held it at 3200 K for 4.5 ps, cooled it to 1400 K in 9 ps and then to 100 K, and relaxed it. r²SCAN at 500 eV (PAW, Γ point, dipole correction) then relaxed it for up to 12 steps, towards 0.12 eV/Å. Atoms tagged 0 stayed where the potentials put them, and those tagged 2 moved as one body. The undoped stacks' and crystalline oxides' values were calculated beforehand in the DFT code, with the same PAW files. A threshold shift is the vacuum step of a blank, which is the same stack with a layer of HfO₂, less this stack's. The blank's layer has as many cations as this one. What HSE06 adds to the blank is taken from a blank with eight. No cell was tested for whether bonds still join the silica to the hafnia.", "check_against_measurements": "At this dose the method failed its check. With La, Al and Y, mean shifts from the blank were 0.165 V off, where predicting no shift gives 0.166, though the three came out in the measured order. From the stack with no layer, which wasn't the check's zero, they were 0.05 V off. The measured values were interpolated or scaled from other doses, and the other elements and quantities are unchecked at this one. No measured shift was compared for Po. Measured with Y alone, in other stacks: −0.14 V for 0.1 nm of its oxide, and −0.22 V for 0.7 nm (Zheng et al., IEEE Transactions on Electron Devices, 2022).", "limits": "There is no silicon channel, gate metal or fixed charge, and the layer was put at the interface by hand. The potentials have no explicit long-range electrostatics. PET-MAD's energies favour large dipoles more than r²SCAN's do, so it probably exaggerates differences between layers. The slab's free faces can set its gap. The melt's height is fixed by an assumed volume for each oxide, which the added thickness mostly repeats.", "note": "This is one small glass. Its step scatters from glass to glass by 0.6 to 1.2 V, depending on the layer, so only the mean of many is a prediction. A state's shares are as the DFT code divides it among the atoms, and another division would give other shares.", "zero_of_the_shifts": "The blank only adds HfO₂ to HfO₂, which should shift nothing, yet its vacuum step lies 0.21 ± 0.05 V from that of the stack with no layer, for an unknown cause. So the zero of these shifts is unsure by about that much, and those from the blank were mostly more negative than the measured ones.", "threshold_shift_of_all_cells_V": {"mean": -0.517, "standard_error": 0.073, "cells": 127, "mean_from_the_stack_with_no_layer": -0.297}, "r2SCAN": {"vacuum_step_hafnia_less_silica_eV": -1.908, "slab_gap_eV": 4.34, "highest_filled_state_shares": {"Si": 0.02, "O": 0.89, "Hf": 0.01, "Y": 0.0, "Po": 0.07}, "lowest_empty_state_shares": {"Si": 0.0, "O": 0.4, "Hf": 0.59, "Y": 0.0, "Po": 0.0}, "threshold_shift_V": -0.05, "largest_force_left_eV_per_angstrom": 0.059, "dopants": {"Po": {"effective_coordination_number": 3.84, "oxygen_bond_angstrom": 2.102, "share_of_its_oxygens_on_Si": 0.5, "share_of_its_oxygens_on_Hf": 0.5}, "Y": {"effective_coordination_number": 5.19, "oxygen_bond_angstrom": 2.257, "share_of_its_oxygens_on_Si": 0.7, "share_of_its_oxygens_on_Hf": 0.3}}, "Si_O_Si_bridges": 41, "oxygens_on_one_Si": 14, "O_O_bonds": 0}, "structure_from_the_learned_potentials": {"cell_angstrom": [10.5, 10.5, 28.0], "elements": "Si Si Si O Si O Si O O O O Si Si Si Si O O Si O Si Si O O Si O Si O O Si O O Si O Si O Si Si O Si Si Si O O O O O O O O Si O O O O Si O O O O O O O O O O O O O O O O O O Hf Hf O O O O O O O O O Hf O O O O O O O O Hf O O O Hf O Hf O O Hf O Hf Hf Hf O O O Hf O O Hf Hf O O Hf O O Hf Hf O O O Hf Hf O O Hf Hf O Hf O O O O Hf Hf O O Hf O O Y Y Po O O O O O Po O O", "tags": "10111100011101110101110110100110100001000111000001010100100100000101011121111211211122212221211122121122112222222211222211212111121121211212122111111111111", "positions_angstrom": [[3.894, 6.032, 13.345], [4.583, 10.281, 6.251], [4.206, 7.226, 10.517], [0.974, 9.058, 9.613], [8.116, 7.773, 11.603], [8.305, 4.063, 10.225], [7.96, 3.932, 8.637], [3.571, 0.845, 5.493], [2.392, 4.998, 7.755], [6.392, 1.15, 10.525], [5.62, 7.033, 9.71], [8.25, 7.658, 14.762], [2.43, 1.911, 6.01], [2.23, 9.722, 10.465], [5.347, 2.39, 10.603], [2.852, 0.611, 9.853], [4.439, 0.126, 7.854], [1.973, 3.775, 13.642], [9.932, 1.533, 7.509], [7.402, 4.619, 11.465], [7.676, 0.293, 11.046], [4.485, 6.766, 12.033], [4.771, 2.489, 9.032], [2.882, 7.623, 15.734], [5.932, 3.878, 11.109], [3.667, 1.329, 8.656], [3.152, 6.243, 9.817], [2.744, 3.464, 5.582], [8.448, 7.494, 6.808], [8.395, 8.01, 13.167], [1.688, 10.114, 11.947], [3.612, 7.319, 6.538], [5.028, 5.225, 14.145], [7.721, 10.218, 6.07], [0.664, 5.128, 5.889], [2.115, 6.365, 8.587], [6.062, 6.389, 8.277], [0.68, 4.22, 14.504], [2.249, 4.91, 6.13], [8.604, 1.15, 8.363], [9.87, 1.815, 5.906], [2.661, 5.051, 12.9], [9.481, 7.752, 10.747], [7.463, 6.257, 11.467], [9.361, 3.34, 5.568], [0.924, 1.578, 5.441], [7.606, 2.42, 8.178], [9.434, 7.773, 8.086], [8.337, 8.736, 5.768], [10.37, 7.843, 9.416], [4.711, 6.505, 7.416], [4.402, 2.093, 11.886], [7.852, 10.403, 7.682], [7.372, 9.167, 11.092], [9.651, 4.77, 6.312], [9.295, 4.494, 7.884], [0.678, 6.453, 9.268], [6.132, 10.405, 5.724], [3.072, 6.178, 5.482], [6.295, 1.63, 14.962], [4.128, 8.732, 5.952], [7.008, 7.414, 7.502], [8.808, 6.131, 5.978], [6.715, 4.896, 8.266], [2.352, 7.602, 7.548], [3.264, 2.965, 14.316], [8.712, 0.802, 5.326], [3.234, 7.213, 14.249], [2.51, 1.845, 7.637], [8.821, 0.69, 9.915], [3.522, 8.704, 10.505], [7.672, 3.999, 12.936], [8.71, 1.673, 22.6], [3.213, 6.984, 18.568], [8.638, 10.493, 18.527], [2.107, 1.34, 18.078], [4.612, 8.582, 19.013], [8.68, 3.424, 20.646], [8.042, 0.871, 12.517], [9.878, 5.06, 19.052], [1.025, 8.659, 22.674], [7.185, 3.487, 16.829], [6.778, 6.829, 17.241], [2.119, 5.185, 18.836], [4.834, 5.161, 21.13], [8.713, 8.665, 22.61], [8.677, 10.412, 20.654], [1.957, 6.599, 16.669], [5.954, 3.414, 20.834], [3.464, 1.665, 22.612], [8.683, 6.923, 20.645], [4.72, 10.427, 17.031], [0.71, 6.917, 20.845], [3.174, 3.264, 18.436], [1.998, 8.955, 15.775], [9.903, 6.776, 17.24], [3.465, 8.656, 22.6], [7.424, 6.914, 22.226], [4.542, 1.641, 18.981], [10.09, 5.169, 21.132], [7.284, 1.688, 18.694], [7.364, 8.787, 18.617], [7.418, 3.419, 22.226], [3.431, 6.894, 20.652], [8.397, 6.95, 18.583], [3.347, 10.329, 18.542], [10.09, 8.664, 21.143], [3.424, 10.418, 20.656], [3.425, 3.405, 20.646], [3.463, 5.152, 22.606], [10.09, 1.666, 21.138], [1.023, 1.667, 22.669], [1.02, 5.167, 22.664], [7.421, 10.416, 22.234], [6.045, 8.765, 17.061], [10.202, 0.003, 17.16], [0.702, 3.416, 20.848], [2.175, 10.412, 22.244], [6.274, 8.662, 22.658], [0.703, 10.414, 20.86], [8.533, 3.364, 18.532], [5.997, 5.021, 17.407], [6.269, 5.165, 22.656], [9.208, 1.82, 15.216], [8.71, 5.173, 22.597], [0.667, 5.119, 17.447], [5.936, 1.682, 17.179], [9.822, 3.604, 16.914], [7.357, 5.06, 18.866], [2.173, 6.908, 22.237], [0.349, 8.601, 16.956], [2.057, 8.686, 18.439], [4.833, 1.666, 21.136], [9.827, 1.754, 18.982], [6.271, 1.672, 22.659], [4.652, 3.367, 17.065], [9.816, 8.677, 18.953], [4.841, 8.66, 21.134], [0.568, 1.808, 16.611], [5.949, 10.415, 20.85], [9.425, 8.582, 15.464], [2.174, 3.412, 22.235], [5.956, 6.911, 20.836], [4.623, 5.297, 18.869], [9.016, 4.076, 14.724], [5.407, 3.208, 13.556], [2.57, 0.978, 13.341], [1.503, 2.545, 12.602], [1.355, 1.069, 15.013], [1.812, 3.485, 16.969], [7.329, 0.047, 16.826], [4.218, 7.541, 16.71], [7.965, 0.357, 14.601], [6.841, 8.428, 15.219], [8.365, 6.086, 15.015]]}, "structure_after_r2SCAN": {"cell_angstrom": [10.5, 10.5, 28.0], "elements": "Si Si Si O Si O Si O O O O Si Si Si Si O O Si O Si Si O O Si O Si O O Si O O Si O Si O Si Si O Si Si Si O O O O O O O O Si O O O O Si O O O O O O O O O O O O O O O O O O Hf Hf O O O O O O O O O Hf O O O O O O O O Hf O O O Hf O Hf O O Hf O Hf Hf Hf O O O Hf O O Hf Hf O O Hf O O Hf Hf O O O Hf Hf O O Hf Hf O Hf O O O O Hf Hf O O Hf O O Y Y Po O O O O O Po O O", "tags": "10111100011101110101110110100110100001000111000001010100100100000101011121111211211122212221211122121122112222222211222211212111121121211212122111111111111", "positions_angstrom": [[3.991, 6.088, 13.277], [4.583, 10.281, 6.251], [4.232, 7.261, 10.491], [1.0, 9.066, 9.586], [8.112, 7.806, 11.513], [8.317, 4.055, 10.22], [7.96, 3.932, 8.637], [3.571, 0.845, 5.493], [2.392, 4.998, 7.755], [6.415, 1.185, 10.52], [5.635, 7.083, 9.68], [8.293, 7.719, 14.634], [2.43, 1.911, 6.01], [2.231, 9.734, 10.46], [5.358, 2.414, 10.588], [2.862, 0.626, 9.867], [4.439, 0.126, 7.854], [2.052, 3.839, 13.535], [9.932, 1.533, 7.509], [7.395, 4.648, 11.42], [7.692, 0.298, 10.992], [4.626, 6.785, 11.975], [4.771, 2.489, 9.032], [2.993, 7.751, 15.546], [5.924, 3.922, 11.065], [3.667, 1.329, 8.656], [3.16, 6.279, 9.818], [2.744, 3.464, 5.582], [8.448, 7.494, 6.808], [8.442, 8.078, 13.054], [1.679, 10.142, 11.934], [3.612, 7.319, 6.538], [5.079, 5.311, 14.176], [7.721, 10.218, 6.07], [0.664, 5.128, 5.889], [2.115, 6.365, 8.587], [6.062, 6.389, 8.277], [0.774, 4.349, 14.388], [2.249, 4.91, 6.13], [8.604, 1.15, 8.363], [9.87, 1.815, 5.906], [2.801, 5.081, 12.788], [9.496, 7.797, 10.706], [7.48, 6.281, 11.402], [9.361, 3.34, 5.568], [0.924, 1.578, 5.441], [7.606, 2.42, 8.178], [9.434, 7.773, 8.086], [8.337, 8.736, 5.768], [10.393, 7.859, 9.387], [4.711, 6.505, 7.416], [4.44, 2.115, 11.886], [7.852, 10.403, 7.682], [7.342, 9.184, 11.014], [9.651, 4.77, 6.312], [9.295, 4.494, 7.884], [0.682, 6.455, 9.273], [6.132, 10.405, 5.724], [3.072, 6.178, 5.482], [6.381, 1.65, 14.814], [4.128, 8.732, 5.952], [7.008, 7.414, 7.502], [8.808, 6.131, 5.978], [6.715, 4.896, 8.266], [2.352, 7.602, 7.548], [3.304, 3.015, 14.245], [8.712, 0.802, 5.326], [3.275, 7.314, 14.059], [2.51, 1.845, 7.637], [8.854, 0.689, 9.896], [3.532, 8.73, 10.526], [7.659, 4.028, 12.889], [8.895, 1.758, 22.366], [3.362, 7.064, 18.35], [8.775, 10.566, 18.316], [2.251, 1.435, 17.903], [4.781, 8.671, 18.781], [8.864, 3.509, 20.411], [8.133, 0.855, 12.442], [10.038, 5.144, 18.83], [1.21, 8.744, 22.439], [7.333, 3.571, 16.574], [6.895, 6.942, 17.073], [2.272, 5.286, 18.613], [5.019, 5.246, 20.896], [8.898, 8.75, 22.375], [8.862, 10.497, 20.419], [2.069, 6.723, 16.466], [6.139, 3.5, 20.599], [3.649, 1.751, 22.378], [8.867, 7.008, 20.41], [4.832, 10.521, 16.817], [0.894, 7.002, 20.61], [3.342, 3.371, 18.211], [2.118, 9.088, 15.591], [10.032, 6.841, 17.023], [3.65, 8.741, 22.366], [7.608, 6.999, 21.992], [4.706, 1.734, 18.752], [10.275, 5.254, 20.897], [7.446, 1.792, 18.493], [7.526, 8.864, 18.45], [7.603, 3.504, 21.992], [3.615, 6.98, 20.418], [8.532, 7.021, 18.37], [3.468, 10.417, 18.32], [10.275, 8.749, 20.909], [3.609, 10.503, 20.421], [3.61, 3.49, 20.412], [3.648, 5.237, 22.372], [10.275, 1.752, 20.904], [1.208, 1.752, 22.434], [1.205, 5.252, 22.43], [7.606, 10.501, 22.0], [6.158, 8.864, 16.92], [10.314, 0.063, 16.951], [0.887, 3.502, 20.613], [2.359, 10.498, 22.009], [6.459, 8.747, 22.423], [0.888, 10.499, 20.626], [8.672, 3.461, 18.312], [6.142, 5.119, 17.123], [6.454, 5.25, 22.421], [9.298, 1.899, 15.054], [8.895, 5.258, 22.362], [0.818, 5.206, 17.221], [6.07, 1.759, 16.993], [9.958, 3.704, 16.715], [7.495, 5.138, 18.609], [2.358, 6.994, 22.002], [0.464, 8.667, 16.755], [2.21, 8.766, 18.243], [5.018, 1.751, 20.902], [10.004, 1.85, 18.72], [6.456, 1.757, 22.425], [4.796, 3.446, 16.822], [9.981, 8.748, 18.728], [5.026, 8.745, 20.899], [0.663, 1.9, 16.487], [6.134, 10.501, 20.615], [9.479, 8.643, 15.319], [2.359, 3.498, 22.0], [6.14, 6.996, 20.601], [4.78, 5.371, 18.612], [9.089, 4.138, 14.588], [5.427, 3.26, 13.548], [2.593, 1.045, 13.228], [1.554, 2.624, 12.495], [1.41, 1.132, 14.879], [1.95, 3.559, 16.787], [7.438, 0.113, 16.678], [4.337, 7.64, 16.495], [8.085, 0.412, 14.481], [6.904, 8.524, 15.06], [8.373, 6.142, 14.887]]}, "run_times": ["melt and quench of 2 cells with the learned potential PET-MAD, 64 runs (155 atoms): 2,011 to 4,575 s each on 4 vCPUs (AMD EPYC, Intel Xeon).", "r²SCAN relaxation, 128 runs (155 atoms): 317 to 1,698 s each on 16 vCPUs (AMD EPYC, Intel Xeon).", "HSE06 single point, 4 runs (155 atoms): 602 to 861 s each on 16 vCPUs (AMD EPYC)."]}